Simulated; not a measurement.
{"formula": "ZrO2", "space_group": "Pca2_1", "property": "pair of antisites", "of": {"defect": "O and Zr on each other's sites", "charge": 0}, "method": {"name": "r²SCAN supercell, relaxed in a fixed cell", "program": "dft", "known_error": "It wasn't checked against measurement; in seven tests a larger cell changed it by up to 0.34 eV, and may change it by more where the two atoms aren't neighbours or leave their sites."}, "notes": ["Only the neutral defect was calculated, though in a crystal with a gap a charged one may cost less.", "An element's sites are numbered in the order in which the structure lists them.", "The remaining notes are on the crystal's structure and ground state.", "The gap in r²SCAN is typically 20 to 30% too narrow, by our tests."], "values": {"energy_to_exchange_two_nearby_atoms_eV": null}, "structure": {"cell": {"a": 5.287, "b": 5.073, "c": 5.098}, "sites": [["Zr", "4a", 0.0306, 0.2335, 0], ["O", "4a", 0.1341, 0.4322, 0.3584], ["O", "4a", 0.2294, 0.9636, 0.7512]], "relaxed_in": "r²SCAN", "starting_structure": "a calculated one from the Materials Project"}, "ground_state": {"method": "r²SCAN", "program": "dft", "energy_above_hull_meV_per_atom": 17, "magnetic_order": "none"}, "notes_on_the_results": {"notes": ["Its energy isn't settled. It moves atoms over 5.1 Å away by up to 0.8 Å, so the whole supercell is changing its structure. In a supercell of 96 atoms that repeats every 10.6 Å, the calculation gave 12.34 eV for the exchange of O2–Zr (4.12 Å). A lone swap's energy in this crystal may be very different, so nothing here counts as a value. A learned potential (PET-OMat) gave DFT its first guess.", "The remaining notes are on the crystal's structure and ground state.", "The crystal lies 17 meV per atom above another structure of this formula, a measured one (COD 2300296) in space group P2_1/c."]}, "run_times": {"this_property": ["The learned potential PET-OMat, relaxations of a supercell with an antisite pair, 2 runs (96 atoms): 61 s (5 defect positions) and 2.9 min (16 defect positions) on 16 vCPUs (Intel Xeon).", "r²SCAN relaxation in a fixed cell, 9 runs (96 atoms, 9 k-points): from 4.0 min (8 steps) to 48 min (28 steps) on 16 vCPUs (AMD EPYC), summing to 3.2 h.", "r²SCAN single point, 17 runs (96 atoms): from 91 s to 5.0 min (both of those: 9 k-points, spin-polarised) on 16 vCPUs (AMD EPYC), summing to 49 min.", "r²SCAN single point, 2 runs (12 atoms): 5 s (72 k-points) and 10 s (216 k-points) on 4 vCPUs (AMD EPYC).", "Together these used 65 vCPU-hours.", "Its runs, timed or not, include those on the perfect crystal."]}}